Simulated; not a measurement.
{"formula": "Sc3NbCo8", "space_group": "R3m", "property": "magnetocrystalline anisotropy and orbital moments", "method": {"name": "r²SCAN with spin–orbit coupling, in the projected form, by second variation, summed by tetrahedra, without the spins' canting", "program": "dft", "known_error": "On 20 ferromagnetic metals in our tests, given their measured structures and orders, it had the measured easy direction for 16 and the anisotropy constant within a factor of two for 10, but another order can reverse its sign. r²SCAN has no unique form for spins that can tilt. On 60 random magnets with small cells, in the DFT code but with smearing, older PAW data and coarser k-meshes, the spin–orbit part in its multicollinear form, which we trust less, differed from the projected form's by a median of 21%, and had the other sign for 6."}, "notes": ["The anisotropy is for 0 K, and includes the dipolar energy. We haven't tested the orbital moments against measurements.", "An element's sites are numbered as they come in the structure.", "The remaining notes are on the crystal's structure and ground state.", "r²SCAN puts the magnetic metals Cr, Fe and Co too low in energy beside many of their compounds, so one that has been made can seem unstable, most of all where that element is among its competing phases.", "r²SCAN can give a metal moments that are too large, or that the real one lacks, and can choose the wrong order."], "caution": "Some of these results are doubtful; see the notes after them.", "structure": {"cell": {"a": 4.844, "c": 23.751}, "sites": [["Sc", "3a", 0, 0, 0], ["Sc", "3a", 0, 0, 0.1253], ["Sc", "3a", 0, 0, 0.4995], ["Nb", "3a", 0, 0, 0.6236], ["Co", "3a", 0, 0, 0.3126], ["Co", "3a", 0, 0, 0.812], ["Co", "9b", 0.1655, 0.8345, 0.8969], ["Co", "9b", 0.1675, 0.8325, 0.3943]], "relaxed_in": "r²SCAN", "starting_structure": "a calculated one from the Alexandria database"}, "values": {"anisotropy_constant_MJ_per_m3": 0.012, "anisotropy_energy_meV_per_magnetic_atom": 0.0015, "easy_axis": "c", "direction_is_clear_of_the_k_point_error": false, "spin_magnetisation_T": 0.59, "orbital_moments_μB": {"spins along c": {"Sc1": -0.019, "Sc2": -0.014, "Sc3": -0.012, "Nb": -0.011, "Co1": 0.082, "Co2": 0.078, "Co3": 0.067, "Co4": 0.07}, "spins along a": {"Sc1": -0.017, "Sc2": -0.011, "Sc3": -0.015, "Nb": -0.016, "Co1": 0.065, "Co2": 0.069, "Co3": 0.074, "Co4": 0.074}}}, "ground_state": {"method": "r²SCAN", "program": "dft", "energy_above_hull_meV_per_atom": 30, "magnetic_order": "ferrimagnetic"}, "notes_on_the_results": {"notes": ["Spin–orbit coupling is added to the collinear state by second variation. In r²SCAN the spin moments within atomic spheres are Sc1 −0.36, Sc2 −0.41, Sc3 −0.35, Nb −0.52, Co1 1.41, Co2 1.48, Co3 1.44, Co4 1.48 μB. The magnetic atoms are taken to be those of Co1, Co2, Co3 and Co4.", "The easy axis comes out as c. Spins at right angles to it, along a, cost 0.0015 meV per magnetic atom more, so K = 0.012 MJ/m³, to within about 0.045 from the k-points and how they are summed. K is too near its error, so which direction is easier isn't settled.", "In meV per magnetic atom, the energy along a less that along c is made of −0.0051 from spin–orbit coupling in second variation with smearing, +0.0068 from removing the smearing and −0.0003 from the dipolar fields between the atoms (without a sample's shape). Half the change in each element's spin–orbit energy is Sc −0.0009, Nb +0.0008, Co −0.0060. That splits what two elements cause together equally between them, and would add up to the first part if second order were exact. The shares leave out what removing the smearing adds, so they are at best a rough guide to which element causes the anisotropy.", "Orbital moments are means over a site's atoms, projected on orthogonalised (Löwdin) atomic orbitals, in second variation, and positive where parallel to the atom's spin.", "The anisotropy field 2|K|/M would be 0.049 T and the hardness 0.20, but no field, magnetic hardness or energy product is given as a value, since K's sign isn't settled.", "The dipolar part is summed over the spin density of the run without spin–orbit coupling. It leaves out each atom's field on itself, taking an atom to be all the points that lie nearest to it.", "In its projected form, r²SCAN sees the spin density only along the direction that is being tested, so a tilt of the spins away from that direction has no exchange field. Symmetry lets the spins cant when they lie along some of these directions. The projected form leaves out the energy of that canting, which can exceed the whole anisotropy, and reverse its sign.", "The finest k-mesh has 2,048 points. The directions' energies are summed on it by tetrahedra, which have no smearing but converge more slowly with the k-mesh. The density, the spin and orbital moments and the elements' shares have a Gaussian smearing of 0.1 eV. The PAW data and the cutoff, of 561 eV, are the defaults of the DFT code."]}, "run_times": {"this_property": ["r²SCAN single point (12 atoms, 256 k-points, spin-polarised): 96 s on 4 vCPUs (Intel Xeon).", "NumPy and SciPy, dipolar sum over the spin density: 13 s on 4 vCPUs (Intel Xeon).", "r²SCAN single point with force-theorem magnetic anisotropy, continued from the converged state (12 atoms, 256 k-points, 2,048-point k-mesh for the non-self-consistent bands, spin-polarised): 14 min on 4 vCPUs (Intel Xeon).", "Together these used 62 vCPU-minutes."]}}